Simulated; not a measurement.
{"material": "amorphous Ta₀.₉Zr₀.₁O₂.₄₅ on GaP", "family": "amorphous insulators on silicon, germanium and other cubic channels", "design": {"channel": "GaP", "host": "Ta", "guest": "Zr", "share": 0.1, "nitrogen": 0}, "what": "one cell of amorphous Ta₀.₉Zr₀.₁O₂.₄₅", "formula": "Ta26Zr3O71", "method": "Quenched from the melt with the learned potential PET-MAD, which also gave the vibrations, and relaxed with its cell in r²SCAN (our DFT code). The gap with vibrations is from one snapshot, so its difference from the gap at rest is noisy. A gap is at Γ. It passes over one filled level for every 20 anions, and up to as many empty ones that are spread over fewer than ten atoms. The optical permittivity is from r²SCAN in VASP.", "check_against_measurements": {"summary": "This method failed its check, against internal photoemission from one group on 12 channels and photoemission from seven groups on silicon. Between channels, a change in the insulator's conduction edge over the channel's valence edge was 0.68 eV off (root mean square), where 0.5 was allowed and predicting no change gives 0.70. A change of insulator was 0.69 eV off for electrons, against 0.64, and 0.87 for holes, against 0.92. Without silica, both were about twice as far off as predicting no change. Against internal photoemission, the conduction edges of insulators other than silica lay 0.5 eV too low on silicon, on average, and 0.5 eV too high on germanium. Barriers for holes were 0.7 eV too high on average, and Al₂O₃'s and HfO₂'s on silicon 0.9 to 2.3 eV too high. Nine of the alloy channels weren't compared, SiGe among them. The channel's gap, which the barrier for electrons subtracts, is unchecked, as are the density, the permittivity and the bonds.", "properties": {}}, "caveats": ["By our own rule, a cell is partly crystallised if its cations' strongest Bragg peak is over half a perfect crystal's. Glassy ones have 0.15 to 0.4 of it, and some lie between.", "The hybrid's gaps of these glasses can miss those of real films by about 2 eV either way. Silica's is 9.9 eV against a measured 8.9 (Afanas'ev and Stesmans, 2000)."], "quench_ps": 14.1, "partly_crystallised": false, "density_g_cm3": 6.37, "optical_permittivity_zz": 3.881, "gap_ev": {"r2scan": 4.129, "hse06": 5.184, "dielectric_dependent_pbe0": 6.022, "dielectric_dependent_pbe0_with_vibrations": 5.76}, "cations": {"Ta": {"anions_around": 5.462, "median_bond_angstrom": 1.947}, "Zr": {"anions_around": 5.333, "median_bond_angstrom": 2.076}}, "largest_force_left_ev_angstrom": 0.033, "structure_from_learned_potential": {"lattice_angstrom": [[11.726, 0.0, 0.0], [0.0, 11.726, 0.0], [0.0, 0.0, 11.726]], "sites_fractional": [["O", 0.3439, 0.2376, 0.5036], ["O", 0.3793, 0.8394, 0.2088], ["O", 0.6765, 0.3422, 0.5645], ["Ta", 0.9342, 0.9584, 0.0579], ["Ta", 0.9296, 0.3774, 0.636], ["O", 0.6197, 0.4379, 0.2842], ["O", 0.9015, 0.2015, 0.9149], ["Ta", 0.8547, 0.3461, 0.9935], ["O", 0.4778, 0.5381, 0.9507], ["O", 0.7857, 0.4723, 0.9263], ["Ta", 0.1557, 0.3265, 0.863], ["O", 0.3131, 0.4373, 0.3755], ["O", 0.6638, 0.1523, 0.8311], ["Ta", 0.7108, 0.361, 0.4036], ["O", 0.431, 0.5609, 0.1755], ["O", 0.6885, 0.8872, 0.7515], ["O", 0.5015, 0.0747, 0.635], ["O", 0.3803, 0.2223, 0.2483], ["O", 0.4582, 0.7906, 0.9763], ["O", 0.5353, 0.9834, 0.3569], ["Ta", 0.3183, 0.8073, 0.0594], ["Ta", 0.1908, 0.2123, 0.5859], ["O", 0.4474, 0.8623, 0.743], ["O", 0.7961, 0.0108, 0.9998], ["O", 0.6366, 0.5788, 0.5955], ["O", 0.0299, 0.2035, 0.6234], ["O", 0.7245, 0.2608, 0.0275], ["O", 0.968, 0.8143, 0.3127], ["Ta", 0.9938, 0.2634, 0.3664], ["O", 0.4939, 0.4329, 0.4755], ["Zr", 0.6388, 0.1857, 0.6721], ["O", 0.0398, 0.2662, 0.2149], ["Ta", 0.3808, 0.9807, 0.6461], ["O", 0.2255, 0.3073, 0.7123], ["Ta", 0.0476, 0.7322, 0.1963], ["Ta", 0.3709, 0.2017, 0.0851], ["Ta", 0.4134, 0.3072, 0.3858], ["O", 0.2087, 0.5946, 0.5257], ["O", 0.2757, 0.6566, 0.0357], ["Ta", 0.7918, 0.928, 0.6333], ["O", 0.6455, 0.0866, 0.1565], ["O", 0.136, 0.2635, 0.4382], ["Zr", 0.6519, 0.095, 0.3175], ["Ta", 0.9482, 0.1541, 0.7714], ["Ta", 0.9219, 0.958, 0.3689], ["Ta", 0.0527, 0.4277, 0.1545], ["O", 0.7704, 0.9727, 0.3476], ["O", 0.057, 0.9998, 0.9668], ["O", 0.0577, 0.4397, 0.566], ["O", 0.6468, 0.6985, 0.8657], ["O", 0.8482, 0.5135, 0.6572], ["O", 0.0089, 0.3558, 0.7813], ["O", 0.7177, 0.0523, 0.5737], ["O", 0.6593, 0.5851, 0.0867], ["O", 0.7827, 0.2418, 0.3248], ["O", 0.0395, 0.365, 0.994], ["O", 0.5003, 0.1617, 0.0129], ["Ta", 0.2141, 0.0456, 0.9233], ["Ta", 0.6607, 0.1097, 0.9922], ["O", 0.236, 0.0631, 0.5982], ["O", 0.5838, 0.9693, 0.9404], ["Zr", 0.4589, 0.8353, 0.3563], ["O", 0.209, 0.4478, 0.1343], ["O", 0.4184, 0.675, 0.433], ["O", 0.9807, 0.1082, 0.3947], ["O", 0.4018, 0.3575, 0.0631], ["O", 0.2464, 0.2237, 0.9633], ["O", 0.5871, 0.7208, 0.2965], ["O", 0.8945, 0.0066, 0.7425], ["O", 0.4062, 0.5255, 0.6482], ["O", 0.3831, 0.8956, 0.5121], ["O", 0.9236, 0.9266, 0.5264], ["O", 0.3113, 0.0389, 0.7995], ["O", 0.9491, 0.6406, 0.4947], ["O", 0.9545, 0.0125, 0.2011], ["O", 0.9356, 0.8026, 0.0832], ["O", 0.1073, 0.1532, 0.8261], ["O", 0.765, 0.7764, 0.5646], ["Ta", 0.6357, 0.553, 0.9222], ["Ta", 0.5602, 0.8428, 0.8536], ["O", 0.8834, 0.3374, 0.477], ["O", 0.6163, 0.465, 0.7887], ["O", 0.1642, 0.8191, 0.145], ["O", 0.1226, 0.6538, 0.3211], ["Ta", 0.5781, 0.581, 0.2218], ["O", 0.7663, 0.522, 0.4161], ["Ta", 0.5467, 0.442, 0.6452], ["Ta", 0.3384, 0.5042, 0.0357], ["O", 0.2466, 0.4501, 0.9044], ["Ta", 0.0721, 0.5604, 0.4439], ["O", 0.244, 0.8843, 0.9404], ["O", 0.8807, 0.4008, 0.1373], ["O", 0.0173, 0.5857, 0.1323], ["O", 0.5723, 0.245, 0.3885], ["Ta", 0.3585, 0.5484, 0.4931], ["O", 0.295, 0.0534, 0.0688], ["O", 0.8305, 0.2454, 0.6951], ["O", 0.5068, 0.294, 0.688], ["Ta", 0.7825, 0.6163, 0.5459], ["O", 0.0299, 0.4448, 0.3298]]}, "structure_after_r2scan": {"lattice_angstrom": [[11.754, 0.059, 0.264], [0.059, 11.431, -0.406], [0.264, -0.406, 11.883]], "sites_fractional": [["O", 0.3694, 0.2278, 0.5187], ["O", 0.3647, 0.8498, 0.2078], ["O", 0.6549, 0.3239, 0.56], ["Ta", 0.9162, 0.9516, 0.0545], ["Ta", 0.9618, 0.3663, 0.6251], ["O", 0.607, 0.4907, 0.3036], ["O", 0.8941, 0.2021, 0.9046], ["Ta", 0.8484, 0.3414, 0.003], ["O", 0.4767, 0.5303, 0.9478], ["O", 0.7731, 0.4593, 0.9337], ["Ta", 0.1569, 0.316, 0.8689], ["O", 0.2913, 0.4556, 0.4021], ["O", 0.6639, 0.1712, 0.8443], ["Ta", 0.6692, 0.3894, 0.4093], ["O", 0.4145, 0.565, 0.172], ["O", 0.6956, 0.8661, 0.7603], ["O", 0.4981, 0.0788, 0.6605], ["O", 0.3339, 0.2296, 0.2454], ["O", 0.4398, 0.8078, 0.9717], ["O", 0.5087, 0.0234, 0.3448], ["Ta", 0.3009, 0.8249, 0.0607], ["Ta", 0.2173, 0.1948, 0.5899], ["O", 0.4608, 0.8393, 0.7337], ["O", 0.7914, 0.9954, 0.97], ["O", 0.6529, 0.5424, 0.5479], ["O", 0.0528, 0.1951, 0.6146], ["O", 0.725, 0.2548, 0.0499], ["O", 0.934, 0.8129, 0.3074], ["Ta", 0.0447, 0.2519, 0.3663], ["O", 0.4777, 0.4283, 0.4792], ["Zr", 0.6368, 0.1907, 0.6871], ["O", 0.0527, 0.2528, 0.2091], ["Ta", 0.3929, 0.965, 0.6559], ["O", 0.2427, 0.2852, 0.7226], ["Ta", 0.0367, 0.7361, 0.1994], ["Ta", 0.3597, 0.1968, 0.0886], ["Ta", 0.3787, 0.3058, 0.3889], ["O", 0.2281, 0.6395, 0.5246], ["O", 0.2715, 0.6633, 0.0371], ["Ta", 0.7952, 0.9151, 0.6432], ["O", 0.6709, 0.0549, 0.1472], ["O", 0.189, 0.2452, 0.4297], ["Zr", 0.6418, 0.1166, 0.2992], ["Ta", 0.9523, 0.1521, 0.7619], ["Ta", 0.9019, 0.9702, 0.3677], ["Ta", 0.0501, 0.4184, 0.1595], ["O", 0.7522, 0.0149, 0.3763], ["O", 0.0439, 0.0169, 0.9897], ["O", 0.0867, 0.4442, 0.564], ["O", 0.6496, 0.7134, 0.9089], ["O", 0.8614, 0.4991, 0.6451], ["O", 0.0226, 0.3479, 0.7766], ["O", 0.7106, 0.0381, 0.6057], ["O", 0.64, 0.5847, 0.095], ["O", 0.7458, 0.264, 0.3375], ["O", 0.0362, 0.3563, 0.9955], ["O", 0.5075, 0.1553, 0.063], ["Ta", 0.1999, 0.0312, 0.9222], ["Ta", 0.6616, 0.1032, 0.994], ["O", 0.2516, 0.0411, 0.5971], ["O", 0.5639, 0.9872, 0.9213], ["Zr", 0.4555, 0.8638, 0.3443], ["O", 0.2047, 0.4486, 0.1309], ["O", 0.4457, 0.6656, 0.391], ["O", 0.0115, 0.0922, 0.3773], ["O", 0.391, 0.3471, 0.0472], ["O", 0.2369, 0.209, 0.9669], ["O", 0.5888, 0.7705, 0.2693], ["O", 0.9047, 0.9966, 0.7391], ["O", 0.4255, 0.5671, 0.6449], ["O", 0.4053, 0.8816, 0.514], ["O", 0.9102, 0.9306, 0.5168], ["O", 0.3027, 0.0092, 0.7978], ["O", 0.9712, 0.6292, 0.4941], ["O", 0.9052, 0.0124, 0.1989], ["O", 0.9387, 0.7943, 0.0752], ["O", 0.105, 0.1372, 0.822], ["O", 0.776, 0.7559, 0.5672], ["Ta", 0.6329, 0.5571, 0.9313], ["Ta", 0.5572, 0.8396, 0.8554], ["O", 0.9292, 0.3077, 0.4733], ["O", 0.631, 0.5145, 0.7698], ["O", 0.1498, 0.8341, 0.1578], ["O", 0.1206, 0.6642, 0.3201], ["Ta", 0.5529, 0.6135, 0.2287], ["O", 0.8027, 0.4935, 0.4009], ["Ta", 0.5484, 0.4526, 0.6497], ["Ta", 0.3335, 0.5062, 0.0381], ["O", 0.2431, 0.4452, 0.9059], ["Ta", 0.1085, 0.5646, 0.4394], ["O", 0.2085, 0.8676, 0.9382], ["O", 0.8817, 0.3972, 0.1468], ["O", 0.0115, 0.5799, 0.1436], ["O", 0.5336, 0.2711, 0.3405], ["Ta", 0.3754, 0.5747, 0.4942], ["O", 0.298, 0.0322, 0.0538], ["O", 0.8438, 0.2426, 0.685], ["O", 0.51, 0.3179, 0.7197], ["Ta", 0.8097, 0.5954, 0.5331], ["O", 0.0625, 0.4347, 0.332]]}, "run_times": ["r²SCAN and HSE06 on the channel's crystal in our DFT code (8 atoms): 15 s on 16 vCPUs (AMD EPYC).", "melt, quench and vibrations of the glass with PET-MAD, 6 runs (100 atoms): 765 to 1,054 s each on 4 vCPUs (Intel Xeon).", "r²SCAN relaxation of the glass in our DFT code, 6 runs (100 atoms): 142 to 385 s each on 16 vCPUs (AMD EPYC, Intel Xeon).", "levels of the glass in our DFT code, once with HSE06 and twice with dielectric-dependent PBE0, 6 runs (100 atoms): 244 to 753 s each on 16 vCPUs (AMD EPYC, Intel Xeon).", "melt and quench of the insulator on the channel with PET-MAD, 10 runs (214 atoms): 816 to 1,119 s each on 16 vCPUs (AMD EPYC, Intel Xeon).", "r²SCAN relaxation of the stack in our DFT code, 10 runs (214 atoms): 151 to 403 s each on 16 vCPUs (AMD EPYC, Intel Xeon)."]}